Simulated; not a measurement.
{"formula": "CrNi4Cu", "space_group": "P4/mmm", "property": "optical response and colour of a metal", "method": {"name": "r²SCAN", "program": "dft", "known_error": "In our tests on 21 metals, its reflectance near 633 nm missed the measured one by 4 percentage points in the median, but by 19 to 28 in copper, TiN and AuAl₂, and in an earlier test by 38 in VN."}, "notes": ["The spectrum is that of independent particles, without local fields or spin–orbit coupling. The free electrons' damping isn't calculated, but taken as 0.1 eV. The transitions between bands are smeared by 0.1 eV, and their lifetimes, which would smooth peaks and dips, are left out.", "A reflectance is a flat surface's at normal incidence, and the colour is that of its mirror reflection in daylight. They and ε are means over polarisations. The film is free-standing and has that mean ε, and the sunlight is AM1.5G. The sphere is far smaller than the wavelength, and a value for a range is a mean over photon energy.", "These are the figures of the magnetic order that is given, and can change much with that order. The plasma energy and colour can be far off if the moments are false. Its magnetic order, with its orbitals, has less symmetry than the structure, and so adds to any difference between polarisations. Domains, or warmth, would average that part out.", "The lowest plasmon is taken as the first energy at which ε₁ rises through zero with an ε₂ under 2, or under 5 if that zero is sharp. The strongest peak of energy loss can lie far higher. Over 8 eV ε₁ often grazes zero, so the plasmon can be many eV wide, and another zero could have counted. Its energy hasn't been tested against measurement.", "The remaining notes are on the crystal's structure and ground state.", "r²SCAN puts the magnetic metals Cr, Fe and Co too low in energy beside many of their compounds, so one that has been made can seem unstable, most of all where that element is among its competing phases.", "r²SCAN can give a metal moments that are too large, or that the real one lacks, and can choose the wrong order."], "values": {"unscreened_plasma_energy_of_free_electrons_eV": 3.69, "least_unscreened_plasma_energy_over_polarisations_eV": 3.07, "polarisation_of_plasmon_and_onset": "across c", "lowest_plasmon_eV": 11.39, "interband_onset_eV": null, "reflectance_percent": {"450 nm": 62, "550 nm": 61, "633 nm": 65, "650 nm": 66}, "permittivity_at_633_nm": {"ε1": -10, "ε2": 23}, "interband_ε2": {"0.5 eV": 132, "0.75 eV": 79, "1 eV": 54, "1.25 eV": 40, "1.5 eV": 34, "2 eV": 22, "3 eV": 14, "5 eV": 7.1}, "plasmonic_quality_−ε1/ε2_at_633_nm": 0.44, "colour_CIELAB": {"L*": 83, "a*": 2, "b*": 0, "C*": 2}, "sunlight_absorbed_by_an_opaque_piece_percent": 32, "daylight_through_a_10_nm_film_percent": 20, "width_of_hyperbolic_range_eV": 0.0, "absorption_of_a_small_sphere_in_water_um2_per_um3": {"400 to 700 nm": 13, "700 to 1350 nm": 3.6}, "mean_interband_ε2_from_800_to_2500_nm": 62}, "structure": {"cell": {"a": 2.489, "c": 10.628}, "sites": [["Cr", "1a", 0, 0, 0], ["Ni", "2g", 0, 0, 0.3336], ["Ni", "2h", 0.5, 0.5, 0.1737], ["Cu", "1d", 0.5, 0.5, 0.5]], "relaxed_in": "r²SCAN", "starting_structure": "a calculated one from the Alexandria database"}, "ground_state": {"method": "r²SCAN", "program": "dft", "energy_above_hull_meV_per_atom": 42, "magnetic_order": "ferrimagnetic"}, "notes_on_the_results": {"notes": ["The free electrons' plasma energy is 3.69 eV (4.0 across c and 3.1 along c). The plasmon is given for light polarised across c, where the crystal conducts best. That polarisation's ε₁ first rises through zero at 10.55 eV, but with an ε₂ of 2.0 that is too damped to count as a plasmon. With such a loss a zero counts only if its width is under a fifth of its energy, and this one's width is 9.95 eV. The lowest zero that is sharp, or has little loss, is the plasmon at 11.39 eV.", "For light polarised across c, the ε₂ of the transitions between bands is already over 1 at 0.3 eV, the lowest energy that is looked at, so no onset is given. A clear window, in which it stays under 1 just above the plasmon, is looked for only where the plasmon lies under 5 eV.", "At 633 nm, depending on the polarisation, it reflects 64% across c and 68% along c, a contrast of 5 points by the unrounded values.", "The absorption of a small sphere of it in water has no strong, clear peak between 0.5 and 5 eV, but rises to 68 μm² per μm³ by 5 eV. The sphere's plasmon needs ε₁ near −3.5 and a small ε₂."]}, "run_times": {"this_property": ["r²SCAN single point with independent-particle optics (12 atoms, 726 k-points, 363-point k-mesh for the optics, 202 bands, k·p interpolation between the k-points, spin-polarised): 94 s on 16 vCPUs (AMD EPYC)."]}}